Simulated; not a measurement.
{"formula": "K3SbS4", "space_group": "Cmc2_1", "property": "the electronic and static permittivities, Born charges and optical vibrations at Γ", "method": {"name": "the dielectric response, starting from the crystal as relaxed in PBE0", "program": "our DFT code", "run_in": "PBE0", "by_quantity": ["birefringence: PBE0, of the electrons alone, at long wavelengths; in size", "refractive index: PBE0, of the electrons alone, at long wavelengths"], "in_general": "Perturbation theory gives the electronic permittivity and, except in most magnets, the Born charges. Where it can't take the ground state's functional, another stands in. Harmonic vibrations give the ions' part. Against measurements, r²SCAN's electronic permittivity was typically 5% off (HSE06's 2%), at worst 31% high or 66% low, and the top frequency 3%. Across 120 crystals, r²SCAN's static permittivity was typically 4% off below 20, and 21% above. Our DFT code gives the electrons' response and force constants. A repeat uses VASP. Our own scripts take slopes where runs give only forces or Berry phases, impose symmetry and sum rules, find the modes, and apply Gonze and Lee's formulas.", "caveats": ["Our DFT code calculated the response to a field and the vibrations at Γ by perturbation theory in PBE0, for the relaxed crystal. The force constants come from a coarser k-mesh than usual, and are corrected by the change that r²SCAN shows between the two. The field's k-mesh was a little too coarse. So the response is corrected by two thirds of the change that r²SCAN shows from that mesh to a converged one, since HSE06's electronic permittivity changed by about that share in our tests.", "Those differ slightly, which adds to the error of any difference between the runs, and can by itself fail a check."]}, "caution": "Some of these results are doubtful; see the notes after them.", "values": {"electronic_permittivity": 3.4, "static_permittivity": 7.8, "refractive_index": 1.844, "birefringence": 0.011, "lowest_optical_vibration_at_Γ_in_cm⁻¹": -4, "highest_vibration_at_Γ_without_the_longitudinal_shift_in_cm⁻¹": 391, "highest_vibration_at_Γ_with_the_longitudinal_shift_in_cm⁻¹": 401}, "structure": {"cell": {"a": 10.82, "b": 11.474, "c": 7.768}, "sites": [["K", "4a", 0, 0.1947, 0], ["K", "8b", 0.2188, 0.4627, 0.0061], ["Sb", "4a", 0, 0.258, 0.5013], ["S", "4a", 0, 0.0756, 0.3654], ["S", "4a", 0, 0.4061, 0.2938], ["S", "8b", 0.1762, 0.2746, 0.6735]], "relaxed_in": "PBE0", "starting_structure": "a measured one from the Crystallography Open Database"}, "notes_on_the_results": {"notes": ["Our DFT code calculated the response to a field and the vibrations at Γ by perturbation theory in PBE0, for the relaxed crystal. The force constants come from a coarser k-mesh than usual, and are corrected by the change that r²SCAN shows between the two. The field's k-mesh was a little too coarse. So the response is corrected by two thirds of the change that r²SCAN shows from that mesh to a converged one, since HSE06's electronic permittivity changed by about that share in our tests. Uncorrected, its mean is 3.38.", "Electronic permittivity ε∞, with the ions held: 3.42 along a, 3.38 along b and 3.41 along c, with a mean of 3.40. Well below the gap and above the vibrations, the mean gives a refractive index of 1.844, and the birefringence is 0.011.", "Born charges in e, as means over directions: K1 +1.21 (principal values +1.09, +1.11 and +1.41), K2 +1.20 (principal values +1.05, +1.10 and +1.44), Sb +2.78, S1 −1.63 (principal values −2.23, −1.38 and −1.28), S2 −1.61 (principal values −2.22, −1.32 and −1.30), S3 −1.57 (principal values −2.11, −1.33 and −1.26). For a shift and a field along c they are +1.41, +1.10, +2.80, −1.39, −1.87 and −1.57.", "Static permittivity, with the ions free and the cell held: 9.33 along a, 6.93 along b and 7.22 along c, with a mean of 7.83. Of the 4.43 that the ions add to the mean, 1.22 comes from the vibration at 50 cm⁻¹ (kinetic energy 83% K and 10% Sb), 0.48 from that at 77 cm⁻¹ (78% K and 15% Sb) and 0.37 from that at 185 cm⁻¹ (77% S and 16% Sb). No mean frequency of the polar vibrations is given, since the lowest vibration came out imaginary.", "Optical vibrations at Γ, without the longitudinal shift, run from 4i to 391 cm⁻¹, and number 45. The lowest one's kinetic energy is 73% K and 20% S, and the highest one's 73% S and 26% Sb. With the field that a long polar wave brings, the highest frequency in any direction is 401 cm⁻¹.", "The lowest frequency is too near zero to tell whether the crystal would distort, since for such a vibration a real one under 20 cm⁻¹ can't be told from an imaginary one.", "By site, the lowest vibration's kinetic energy is 54% K1, 20% S3 and 19% K2."], "on_the_method": {"caveats": ["No mean frequency of the polar vibrations is given, since the lowest vibration came out imaginary.", "The lowest frequency is too near zero to tell whether the crystal would distort, since for such a vibration a real one under 20 cm⁻¹ can't be told from an imaginary one."]}}, "run_times": {"this_calculation": ["Our DFT code, PBE0 DFPT Γ-point phonons with their ground state (16 atoms, 3×3×3 k-mesh): 42 min on 32 vCPUs (Intel Xeon).", "Our DFT code, r²SCAN DFPT Γ-point phonons with their ground state, 2 runs (16 atoms): 36 s (3×3×3 k-mesh) and 44 s (32 k-points) on 16 vCPUs (Intel Xeon).", "Our DFT code, PBE0 single point (16 atoms, 16 k-points): 35 s on 16 vCPUs (Intel Xeon).", "Our DFT code, PBE0 DFPT permittivity and Born charges with their ground state (16 atoms, 16 k-points): 6.7 min on 32 vCPUs (Intel Xeon).", "Our DFT code, r²SCAN DFPT permittivity and Born charges with their ground state (16 atoms, 16 k-points): 2.0 min on 16 vCPUs (Intel Xeon).", "Our DFT code, r²SCAN DFPT permittivity and Born charges with their ground state (16 atoms, 32 k-points, 32-point k-mesh for the density and further k-points of its own for the field's response): 40 s on 16 vCPUs (Intel Xeon).", "Together these used 27 vCPU-hours."]}}